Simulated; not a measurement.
{"formula": "Sr5Al10Si14O48", "space_group": "P1", "property": "refractive index and optical absorption", "method": {"name": "r²SCAN by independent particles, moved to HSE06's gap, without excitons, local fields, phonons or spin–orbit coupling", "program": "dft", "known_error": "In our tests on 54 crystals with direct gaps over 1.2 eV, it missed the refractive index measured below the gap by 3% on average, while Abbe numbers were about a quarter too high, and absorption near the edge was often only half the measured."}, "notes": ["The onsets share the error of HSE06's gap. In our tests on 19 crystals other than halides to which it gave over 6 eV, HSE06 missed the measured gap, mostly an edge of absorption, by 0.65 eV on average, and was usually too narrow.", "The remaining notes are on the crystal's structure and ground state.", "The gap in r²SCAN is typically 20 to 30% too narrow, by our tests."], "values": {"refractive_index_at_long_wavelengths": 1.55, "electronic_permittivity": 2.4, "refractive_index_at_589_nm": 1.56, "birefringence_at_long_wavelengths": 0.01, "birefringence_at_589_nm": 0.01, "abbe_number": 75, "onset_of_direct_absorption_at_1_per_μm_eV": 7.16, "onset_above_band_gap_eV": 1.03, "onset_of_direct_absorption_at_10_per_μm_eV": 8.36, "direct_absorption_at_589_nm_per_μm": 0, "efficiency_of_an_ideal_solar_cell_0.5_μm_thick_by_direct_absorption_percent": 0.0}, "structure": {"cell": {"a": 7.183, "b": 7.695, "c": 19.872, "alpha": 100.07, "beta": 90.64, "gamma": 103.49}, "sites": [["Sr", "1a", 0, 0, 0], ["Sr", "1a", 0.096, 0.3338, 0.1888], ["Sr", "1a", 0.3111, 0.2827, 0.6804], ["Sr", "1a", 0.4218, 0.6646, 0.8555], ["Sr", "1a", 0.6625, 0.6322, 0.3526], ["Al", "1a", 0.0888, 0.2525, 0.8285], ["Al", "1a", 0.2238, 0.7141, 0.7068], ["Al", "1a", 0.3322, 0.3963, 0.0469], ["Al", "1a", 0.4447, 0.5733, 0.499], ["Al", "1a", 0.5347, 0.2502, 0.8296], ["Al", "1a", 0.5809, 0.0601, 0.3769], ["Al", "1a", 0.595, 0.2135, 0.2461], ["Al", "1a", 0.7915, 0.9237, 0.1565], ["Al", "1a", 0.8775, 0.3921, 0.0444], ["Al", "1a", 0.9838, 0.8477, 0.8312], ["Si", "1a", 0.0198, 0.0705, 0.3788], ["Si", "1a", 0.1346, 0.4709, 0.3752], ["Si", "1a", 0.2274, 0.7818, 0.2952], ["Si", "1a", 0.2319, 0.8619, 0.5786], ["Si", "1a", 0.237, 0.9212, 0.1639], ["Si", "1a", 0.3292, 0.1697, 0.4993], ["Si", "1a", 0.4793, 0.7915, 0.0385], ["Si", "1a", 0.5252, 0.1008, 0.9612], ["Si", "1a", 0.6432, 0.5277, 0.1706], ["Si", "1a", 0.6695, 0.7254, 0.7069], ["Si", "1a", 0.775, 0.1267, 0.7024], ["Si", "1a", 0.8739, 0.4321, 0.6245], ["Si", "1a", 0.8876, 0.5891, 0.4983], ["Si", "1a", 0.8894, 0.543, 0.913], ["O", "1a", 0.0222, 0.7742, 0.5396], ["O", "1a", 0.0315, 0.0733, 0.8709], ["O", "1a", 0.0398, 0.9677, 0.1409], ["O", "1a", 0.0528, 0.4533, 0.8759], ["O", "1a", 0.0703, 0.2543, 0.3437], ["O", "1a", 0.0901, 0.9065, 0.3302], ["O", "1a", 0.0891, 0.3289, 0.0624], ["O", "1a", 0.0867, 0.505, 0.6602], ["O", "1a", 0.1279, 0.1224, 0.4531], ["O", "1a", 0.1399, 0.5686, 0.3067], ["O", "1a", 0.1689, 0.7697, 0.7903], ["O", "1a", 0.204, 0.7623, 0.2122], ["O", "1a", 0.2236, 0.8872, 0.6606], ["O", "1a", 0.2871, 0.0721, 0.5665], ["O", "1a", 0.3269, 0.846, 0.0937], ["O", "1a", 0.3304, 0.3222, 0.8091], ["O", "1a", 0.3418, 0.5326, 0.4137], ["O", "1a", 0.3648, 0.1067, 0.2073], ["O", "1a", 0.3664, 0.1944, 0.9991], ["O", "1a", 0.3836, 0.3801, 0.5347], ["O", "1a", 0.3814, 0.751, 0.5488], ["O", "1a", 0.4168, 0.5793, 0.0065], ["O", "1a", 0.4329, 0.4534, 0.1309], ["O", "1a", 0.4417, 0.8485, 0.3278], ["O", "1a", 0.4414, 0.6458, 0.7143], ["O", "1a", 0.4616, 0.8851, 0.971], ["O", "1a", 0.4865, 0.096, 0.4556], ["O", "1a", 0.5151, 0.0809, 0.8792], ["O", "1a", 0.5999, 0.2374, 0.3341], ["O", "1a", 0.6057, 0.1862, 0.7466], ["O", "1a", 0.629, 0.4447, 0.2406], ["O", "1a", 0.6842, 0.6218, 0.4783], ["O", "1a", 0.6775, 0.4499, 0.877], ["O", "1a", 0.6943, 0.8706, 0.0714], ["O", "1a", 0.7005, 0.7443, 0.1969], ["O", "1a", 0.7175, 0.908, 0.6737], ["O", "1a", 0.7367, 0.1862, 0.9975], ["O", "1a", 0.735, 0.5616, 0.6564], ["O", "1a", 0.7636, 0.7661, 0.7832], ["O", "1a", 0.7746, 0.1306, 0.2031], ["O", "1a", 0.7955, 0.9891, 0.3832], ["O", "1a", 0.7865, 0.2254, 0.6352], ["O", "1a", 0.8085, 0.4582, 0.1266], ["O", "1a", 0.8761, 0.429, 0.5421], ["O", "1a", 0.9, 0.5561, 0.9949], ["O", "1a", 0.9375, 0.7543, 0.9052], ["O", "1a", 0.971, 0.535, 0.4223], ["O", "1a", 0.9821, 0.1904, 0.7434]], "relaxed_in": "r²SCAN", "starting_structure": "a calculated one from the Materials Project"}, "ground_state": {"method": "r²SCAN", "program": "dft", "energy_above_hull_meV_per_atom": 35, "magnetic_order": "none"}, "notes_on_the_results": {"notes": ["Every transition is moved up by 1.11 eV, which makes the least direct gap 6.13 eV, as in HSE06. That is also its band gap, to within 0.02 eV.", "The transition across r²SCAN's least direct gap, at Γ, is weak: its Kane energy 2|p|²/m is 0.02 eV, as a mean over polarisations. The first transition at that point whose mean Kane energy is 1 eV or more lies 1.72 eV higher.", "Direct absorption that is under 1 per μm, but can still matter in a thick piece, begins at the least direct gap of 6.13 eV.", "Some polarisation reaches 1 per μm at 7.03 eV, and at 7.27 eV all of them do, a spread of 0.23 eV. The first polarisation lies perpendicular to the bc plane and the last at 32° from c, 75° apart."]}, "run_times": {"this_property": ["HSE06 single point with band energies (77 atoms, 9 k-points, bands at 7 k-points): 1.7 min on 32 vCPUs (AMD EPYC).", "r²SCAN single point with independent-particle optics (77 atoms, 18 k-points, 462 bands, k·p interpolation between the k-points): 3.5 min on 16 vCPUs (Intel Xeon).", "r²SCAN single point with independent-particle optics (77 atoms, 18 k-points, 1 k-point for the optics, 167 empty bands): 2.2 min on 16 vCPUs (Intel Xeon).", "Together these used 2.4 vCPU-hours."]}}